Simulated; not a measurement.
{"formula": "C16H12N4O4Zn", "space_group": "C2/c", "property": "relaxed structure and formation energy", "method": {"name": "r²SCAN+rVV10", "program": "dft", "known_error": "On molecular and organic crystals with hydrogen in our tests, none with a Hubbard U, it put 14 formation energies 0.1 eV per atom below their measured enthalpies, and made volumes 5% too small, on average. Its competing phases and elements may have used any of our builds. Put on one zero, their energies agreed within 0.13 meV per atom in nine of ten, but about one magnetic run in fifty ended in another state."}, "notes": ["The hull is built from a list of measured and predicted phases of these elements, in the same method. Most of those were relaxed by a learned potential and then loosely by DFT, which in a few left the potential's cell as it was.", "The formation energy leaves out zero-point energy, which matters with so much hydrogen.", "An organic compound can lie far above the hull and still keep, since its bonds change only over high barriers.", "The groups are judged by their atoms' distances, and leave out bonds to metals.", "A label such as C1 counts that element's sites, in the structure's order.", "The formation energy is relative to hcp Zn, graphite, O₂ molecules, N₂ molecules and H₂ molecules.", "Our list of phases has no other structure of this formula, so none was compared.", "The gap in r²SCAN+rVV10 is typically 20 to 30% too narrow, by our tests."], "caution": "Some of these results are doubtful; see the notes after them.", "values": {"formation_energy_eV_per_atom": -0.233, "energy_above_hull_meV_per_atom": 222, "cohesive_energy_eV_per_atom": 5.2, "band_gap_eV": 3.22, "gap_is_direct": false, "least_direct_gap_eV": 3.26, "density_g_per_cm3": 1.77, "volume_Å3_per_atom": 9.89, "magnetic_order": "none", "covalent_groups_of_non_metals_per_formula_unit": {"C12H10N4": 1, "C4H2O4": 1}, "dimensions_of_bonding": 3, "is_polar": false, "nearest_neighbours_Å": {"C–H": 1.08, "C–O": 1.24, "C–N": 1.32, "C–C": 1.33, "Zn–O": 1.97}, "neighbours": {"Zn": "2 O at 1.97 Å and 2 N at 2.01 Å [ZnO₂N₂ tetrahedron, angles 105 to 116°]", "C1, C3 and C7": "1 H at 1.09 Å and 2 C at 1.33 to 1.49 Å (C–C–C 119 to 122°)", "C2 and C6": "1 H at 1.08 Å, 1 C at 1.36 Å and 1 N at 1.38 Å (C–C–N 106 to 109°)", "C4": "2 C at 1.39 Å and 1 N at 1.42 Å", "C5": "2 O at 1.24 and 1.29 Å (124° apart) and 1 C at 1.49 Å", "C8": "1 H at 1.08 Å and 2 N at 1.32 and 1.35 Å (N–C–N 110°)", "O1": "1 C at 1.29 Å and 1 Zn at 1.97 Å (C–O–Zn 111°)", "O2": "1 C at 1.24 Å", "N1": "2 C at 1.32 and 1.38 Å (107° apart) and 1 Zn at 2.01 Å", "N2": "3 C (1 at 1.35, 1 at 1.38 and 1 at 1.42 Å)", "H1, H2, H3, H4, H5 and H6": "1 C at 1.08 to 1.09 Å"}, "lowest_mixture_of_other_formulas": [{"formula": "NH4CH2O2N", "space_group": "Ibam", "share_of_atoms": 0.446, "formation_energy_eV_per_atom": -0.731, "structure_is_from": "the Materials Project"}, {"formula": "C", "share_of_atoms": 0.392}, {"formula": "NH3", "space_group": "P2_13", "share_of_atoms": 0.108, "formation_energy_eV_per_atom": -0.365, "structure_is_from": "the Materials Project"}, {"formula": "ZnO", "space_group": "P6_3mc", "share_of_atoms": 0.054, "formation_energy_eV_per_atom": -1.665, "structure_is_from": "the Materials Project"}], "energy_above_that_mixture_meV_per_atom": 222}, "structure": {"cell": {"a": 13.107, "b": 19.012, "c": 7.08, "beta": 123.94}, "sites": [["Zn", "4e", 0, 0.1933, 0.25], ["C", "8f", 0.0109, 0.4266, 0.0145], ["C", "8f", 0.0702, 0.08, 0.5952], ["C", "8f", 0.1047, 0.4574, 0.6088], ["C", "8f", 0.1144, 0.4696, 0.1215], ["C", "8f", 0.1516, 0.2215, 0.1113], ["C", "8f", 0.1646, 0.0368, 0.7425], ["C", "8f", 0.2056, 0.2629, 0.0091], ["C", "8f", 0.2312, 0.1172, 0.6106], ["O", "8f", 0.0784, 0.256, 0.1458], ["O", "8f", 0.1773, 0.1585, 0.159], ["N", "8f", 0.1126, 0.1295, 0.5126], ["N", "8f", 0.2333, 0.4388, 0.2478], ["H", "8f", 0.0244, 0.0802, 0.9578], ["H", "8f", 0.0205, 0.3698, 0.0251], ["H", "8f", 0.1693, -0.0081, 0.8397], ["H", "8f", 0.1861, 0.4245, 0.6995], ["H", "8f", 0.1712, 0.3157, 0.9495], ["H", "8f", 0.2076, 0.3541, 0.4175]], "relaxed_in": "r²SCAN+rVV10", "before_relaxation": {"source": "a measured one from the Crystallography Open Database", "space_group": "C2/c", "cell": {"a": 13.022, "b": 19.354, "c": 7.361, "beta": 123.63}, "sites": [["Zn", "4e", 0, 0.1934, 0.25], ["C", "8f", 0.0093, 0.4281, 0.0127], ["C", "8f", 0.0687, 0.0829, 0.5909], ["C", "8f", 0.1053, 0.4589, 0.6148], ["C", "8f", 0.114, 0.469, 0.1252], ["C", "8f", 0.1553, 0.2224, 0.119], ["C", "8f", 0.162, 0.0416, 0.7385], ["C", "8f", 0.2075, 0.2621, 0.013], ["C", "8f", 0.2305, 0.1151, 0.6029], ["O", "8f", 0.0797, 0.2549, 0.1491], ["O", "8f", 0.1852, 0.161, 0.1708], ["N", "8f", 0.1117, 0.1291, 0.505], ["N", "8f", 0.2345, 0.4378, 0.2552], ["H", "8f", 0.0122, 0.0806, 0.947], ["H", "8f", 0.0161, 0.3802, 0.0228], ["H", "8f", 0.1573, 0.0064, 0.8196], ["H", "8f", 0.176, 0.4319, 0.6929], ["H", "8f", 0.1779, 0.3065, 0.9629], ["H", "8f", 0.2167, 0.3612, 0.4229]]}}, "measured": ["Measured at 293 K: a = 13.022 Å, b = 19.354 Å, c = 7.361 Å and β = 123.63° (Li et al., Crystal Growth & Design, 2012; COD 4502828). The relaxed volume is 5.2% smaller. In the measured cell, the relaxed fractional coordinates put every atom but H within 0.11 Å of its measured place, and every H within 0.32 Å. A measured place of H is often rough, above all where it was found with X-rays, which hardly see H and put it too near the atom that it is bonded to."], "notes_on_the_results": {"notes": ["DFT reaches this structure both by itself and after a learned potential has taken the relaxation's first steps. No distortion of lower symmetry was looked for, except any that an order of spins or orbitals brings, so the crystal may be unstable against one.", "Its volume ends 5% smaller than in the measured structure from which it began.", "No moments survive from a start with parallel spins.", "The band gap is indirect, from a point near k = (0.3, 0.17, 0.09) to the zone-boundary point k = (0, 1, 0). The least direct gap lies at a point near k = (0.43, 0.33, 0.07). Here k is in the reciprocal axes of the conventional cell."]}, "run_times": {"relaxation_and_ground_state": ["The learned potential PET-MAD, first guess at the structure, which DFT may not use (74 atoms): 35 s on 4 vCPUs (AMD EPYC).", "r²SCAN+rVV10 single point, 3 runs (74 atoms): from 9 s (12 k-points, spin-polarised) to 16 s (60 k-points) on 16 vCPUs (AMD EPYC), summing to 38 s.", "r²SCAN+rVV10 relaxation, 2 runs (74 atoms): 19 s (9 k-points, 9 steps) and 25 s (12 k-points, 10 steps) on 16 vCPUs (AMD EPYC).", "r²SCAN+rVV10 single point with band energies, 2 runs (74 atoms, 16 k-points): 15 s (bands at 15 k-points) and 24 s (bands at 44 k-points) on 16 vCPUs (AMD EPYC).", "Together these used 35 vCPU-minutes."]}}